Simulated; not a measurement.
{"series": "Ions by the loss of X from Ge(NEtMe)X3, in the gas", "what_changes": "the ligand X", "about": "These values are gathered from the members' own records, and the series may have further members that aren't given here. A pair of members is compared in the methods that have both. The methods disagree on it if two put it in opposite orders, each by more than any stated margin, and it's otherwise too close to tell if one is within that margin. Signs are counted likewise. A percentage is null where the mean size is within the margin. Agreement between methods doesn't show that they're right.", "quantities": [{"quantity": "the threshold at 0 K of dissociative attachment, with the electron on what is lost, in eV", "methods_and_checks": ["A threshold is the least energy that an electron has to bring for the parts at rest, with no barrier or resonance calculated, and a negative one means that the step gives out energy. Single points in PySCF, in a triple-zeta basis with diffuse functions (quadruple zeta for CCSD(T)), on ωB97X-D3(BJ) structures, with a shared spin–orbit shift and, unless the value is vertical, zero-point energy. A member may never have been made. Each ion has the lowest form that any start reached. Other isomers weren't searched for, and may lie lower. Thresholds of attachment aren't checked against measurements."], "members": [{"member": "e⁻ + GeH3(NEtMe) → GeH2(NEtMe) + H⁻ (X = H)", "ωB97M-V": 2.57, "PBE0-D3(BJ)": 2.6, "r²SCAN-D4": 2.49, "B2GP-PLYP-D3(BJ)": 2.77, "CCSD(T)": 2.67}, {"member": "e⁻ + GeMe3(NEtMe) → GeMe2(NEtMe) + CH3⁻ (X = Me)", "ωB97M-V": 3.24, "PBE0-D3(BJ)": 3.23, "r²SCAN-D4": 3.08, "B2GP-PLYP-D3(BJ)": 3.27}, {"member": "e⁻ + GeCl3(NEtMe) → GeCl2(NEtMe) + Cl⁻ (X = Cl)", "ωB97M-V": 0.21, "PBE0-D3(BJ)": 0.17, "r²SCAN-D4": 0.05, "B2GP-PLYP-D3(BJ)": 0.25}], "agreement": {"margin": 0.05, "all methods": {"on_each_member's_sign": {"agree": 2, "disagree": 0, "too_close_to_tell": 1}, "on_each_pair's_order": {"agree": 3, "disagree": 0}}, "PBE0-D3(BJ) against ωB97M-V": {"on_each_member's_sign": {"agree": 3, "disagree": 0}, "on_each_pair's_order": {"agree": 3, "disagree": 0}, "mean_difference": -0.00667, "mean_absolute_difference_as_percent_of_the_mean_size": 1.3, "mean_absolute_difference_in_changes_between_members_as_percent_of_their_mean_size": 2.3}, "r²SCAN-D4 against ωB97M-V": {"on_each_member's_sign": {"agree": 2, "disagree": 0, "too_close_to_tell": 1}, "on_each_pair's_order": {"agree": 3, "disagree": 0}, "mean_difference": -0.133, "mean_absolute_difference_as_percent_of_the_mean_size": 6.6, "mean_absolute_difference_in_changes_between_members_as_percent_of_their_mean_size": 2.6}, "B2GP-PLYP-D3(BJ) against ωB97M-V": {"on_each_member's_sign": {"agree": 3, "disagree": 0}, "on_each_pair's_order": {"agree": 3, "disagree": 0}, "mean_difference": 0.09, "mean_absolute_difference_as_percent_of_the_mean_size": 4.5, "mean_absolute_difference_in_changes_between_members_as_percent_of_their_mean_size": 5.6}}}, {"quantity": "the threshold at 0 K of dissociative ionisation, in eV", "methods_and_checks": ["A threshold is the least energy that an electron has to bring for the parts at rest, with no barrier or resonance calculated, and a negative one means that the step gives out energy. Single points in PySCF, in a triple-zeta basis with diffuse functions (quadruple zeta for CCSD(T)), on ωB97X-D3(BJ) structures, with a shared spin–orbit shift and, unless the value is vertical, zero-point energy. A member may never have been made. Each ion has the lowest form that any start reached. Other isomers weren't searched for, and may lie lower. The check that follows covers only the members that are marked as within it. On 16 measured thresholds of dissociative ionisation (of halomethanes, three hydrides and three carbonyls), ωB97M-V is off by a mean of 0.25 eV (2.1%), which passes the limit of 3% that was set beforehand, as do its trends."], "members": [{"member": "e⁻ + GeH3(NEtMe) → GeH2(NEtMe)⁺ + H + 2 e⁻ (X = H)", "ωB97M-V": 9.7, "PBE0-D3(BJ)": 9.6, "r²SCAN-D4": 9.64, "B2GP-PLYP-D3(BJ)": 9.57, "CCSD(T)": 9.69}, {"member": "e⁻ + GeCl3(NEtMe) → GeCl2(NEtMe)⁺ + Cl + 2 e⁻ (X = Cl)", "note": "In ωB97M-V the form found of GeCl2(NEtMe)⁺ lies 0.98 eV above GeCl2 and NEtMe⁺ (rearranged), so it's at best metastable, and a loose complex of those would be lower.", "ωB97M-V": 11.09, "PBE0-D3(BJ)": 11.02, "r²SCAN-D4": 11.03, "B2GP-PLYP-D3(BJ)": 10.97}], "agreement": {"margin": 0.05, "all methods": {"on_each_member's_sign": {"agree": 2, "disagree": 0}, "on_each_pair's_order": {"agree": 1, "disagree": 0}}, "PBE0-D3(BJ) against ωB97M-V": {"on_each_member's_sign": {"agree": 2, "disagree": 0}, "on_each_pair's_order": {"agree": 1, "disagree": 0}, "mean_difference": -0.085, "mean_absolute_difference_as_percent_of_the_mean_size": 0.8, "mean_absolute_difference_in_changes_between_members_as_percent_of_their_mean_size": 2.2}, "r²SCAN-D4 against ωB97M-V": {"on_each_member's_sign": {"agree": 2, "disagree": 0}, "on_each_pair's_order": {"agree": 1, "disagree": 0}, "mean_difference": -0.06, "mean_absolute_difference_as_percent_of_the_mean_size": 0.6, "mean_absolute_difference_in_changes_between_members_as_percent_of_their_mean_size": 0.0}, "B2GP-PLYP-D3(BJ) against ωB97M-V": {"on_each_member's_sign": {"agree": 2, "disagree": 0}, "on_each_pair's_order": {"agree": 1, "disagree": 0}, "mean_difference": -0.125, "mean_absolute_difference_as_percent_of_the_mean_size": 1.2, "mean_absolute_difference_in_changes_between_members_as_percent_of_their_mean_size": 0.7}}}, {"quantity": "the threshold at 0 K of dissociative attachment, with the electron on what remains, in eV", "methods_and_checks": ["A threshold is the least energy that an electron has to bring for the parts at rest, with no barrier or resonance calculated, and a negative one means that the step gives out energy. Single points in PySCF, in a triple-zeta basis with diffuse functions (quadruple zeta for CCSD(T)), on ωB97X-D3(BJ) structures, with a shared spin–orbit shift and, unless the value is vertical, zero-point energy. A member may never have been made. Each ion has the lowest form that any start reached. Other isomers weren't searched for, and may lie lower. Thresholds of attachment aren't checked against measurements."], "members": [{"member": "e⁻ + GeH3(NEtMe) → GeH2(NEtMe)⁻ + H (X = H)", "ωB97M-V": 1.77, "PBE0-D3(BJ)": 1.75, "r²SCAN-D4": 1.73, "B2GP-PLYP-D3(BJ)": 1.83, "CCSD(T)": 1.83}, {"member": "e⁻ + GeCl3(NEtMe) → GeCl2(NEtMe)⁻ + Cl (X = Cl)", "ωB97M-V": 0.71, "PBE0-D3(BJ)": 0.81, "r²SCAN-D4": 0.78, "B2GP-PLYP-D3(BJ)": 0.79}], "agreement": {"margin": 0.05, "all methods": {"on_each_member's_sign": {"agree": 2, "disagree": 0}, "on_each_pair's_order": {"agree": 1, "disagree": 0}}, "PBE0-D3(BJ) against ωB97M-V": {"on_each_member's_sign": {"agree": 2, "disagree": 0}, "on_each_pair's_order": {"agree": 1, "disagree": 0}, "mean_difference": 0.04, "mean_absolute_difference_as_percent_of_the_mean_size": 4.8, "mean_absolute_difference_in_changes_between_members_as_percent_of_their_mean_size": 11.3}, "r²SCAN-D4 against ωB97M-V": {"on_each_member's_sign": {"agree": 2, "disagree": 0}, "on_each_pair's_order": {"agree": 1, "disagree": 0}, "mean_difference": 0.015, "mean_absolute_difference_as_percent_of_the_mean_size": 4.4, "mean_absolute_difference_in_changes_between_members_as_percent_of_their_mean_size": 10.4}, "B2GP-PLYP-D3(BJ) against ωB97M-V": {"on_each_member's_sign": {"agree": 2, "disagree": 0}, "on_each_pair's_order": {"agree": 1, "disagree": 0}, "mean_difference": 0.07, "mean_absolute_difference_as_percent_of_the_mean_size": 5.6, "mean_absolute_difference_in_changes_between_members_as_percent_of_their_mean_size": 1.9}}}]}